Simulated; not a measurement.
{"film": "amorphous Ga–Zn oxide (Ga:Zn = 2:1)", "defect": "two H in an oxygen vacancy", "method": "Plane-wave PAW DFT in VASP 6.6.1, with the potentials In_d, Ga_d_GW, Zn, O and H, at 450 eV, in a periodic amorphous cell of about 72 metal atoms, made self-consistent at the one k-point (¼, ¼, ¼). Each run begins with a rough one in PBEsol, which in a charged cell gives a BRMIX warning, as it starts from neutral atoms. Every run is a single point at a structure that r²SCAN relaxed in our DFT code, in a cell that a learned potential had quenched. A defect's structure is a minimum from a search about one site. It needn't be the lowest there, nor its charge the stable one. The cell has one defect for about 100 O, and a uniform background cancels any charge. Its O are matched to the perfect film's by the least movement, which also names any vacant site, and a distance from the defect is from the nearest of that site and its H. r²SCAN and LAK are meta-GGAs, and HSE06 is a screened hybrid. A shift is a core electron's binding energy, as XPS sees it, less its element's mean in the perfect cell. An initial-state shift has no hole, and is that of the depth of r²SCAN's 1s level, for the metals too. A shift with the hole comes from the cost in total energy of taking an electron from one atom's O 1s, In 3d, Ga 2p or Zn 2p shell and out of the cell, while the valence electrons relax, without spin, and the atoms and the other core electrons are held. That cost less the 1s level's depth is set against its mean over eight O, or two atoms of that metal, drawn at random from the perfect cell, and the difference is added to the initial-state shift. A defect's cell is aligned with the perfect one on the levels of the half of the atoms that lie furthest from the defect. The atoms described are any hydroxyl's O, the nearest metal to any H on metal and, where electrons are trapped, the nearby metal or pair of metals whose spheres gain most s electrons in r²SCAN. Beside an H, those must also match the metals that hold the electrons in our DFT code. If that leaves no O or no metal, the most changed one is added, which is that within 4 Å whose 1s level the defect moves most, up or down. In, Ga and Zn count as bonded to O within 2.65, 2.35 and 2.5 Å, and to H within 2.45, 2.2 and 2.25, and H to O within 1.3.", "film's_making": "The film is modelled by 8 cubic, periodic and stoichiometric cells of 168 atoms, with no surface and no hydrogen of their own. A learned potential cooled each from a melt, at 10 K/ps from 1,900 to 700 K, at no pressure. r²SCAN relaxed the cells to zero pressure, though a cube keeps a shear stress of about 1 GPa, and aged them: it put a vacancy (neutral, and +2) or a proton at each O, or a hydride beside each metal atom, relaxed, undid that and relaxed again, and kept any form that was over 0.04 eV lower with no O–O or metal–metal bond. A wider search can still find lower ones. A sputtered or ALD film isn't made so, and its structure may differ.", "known_errors": "An initial-state shift can have the wrong sign beside a defect: in our first 450 or so defects, r²SCAN's hole added 0.4 to 1.0 eV at a hydroxyl, and took 0.3 to 1.0 eV from a metal with trapped electrons, 0.2 ± 0.1 from a hydride's metal and 0.1 ± 0.2 from an O beside a vacancy. Beside a charged defect that was alone, with no free carriers, the shifts would be roughly 0.2 eV higher for each positive charge and lower for each negative one, which can be 100% of them, and that isn't added. The few drawn atoms leave the zero of the shifts with a hole unsure by about 0.04 eV, or 8% of a shift of 0.5 eV. In five defects' cells, a cutoff of 600 eV or four k-points moved r²SCAN's shifts by at most 0.01 eV, or 2% of their mean size. Between gases, such shifts were within about 5% of those of PySCF with all electrons, though each metal had only two or three gases. No larger cell was tried, and no second code has repeated a film.", "lab_check": "Against hydroxyls' measured O 1s shifts in eight crystalline hydroxides and oxyhydroxides, r²SCAN's were 14% (0.16 eV) off on average, mostly too small, which passes our bar of 25%. LAK's and HSE06's were 12% off. In amorphous InGaZnO₄, ZnGa₂O₄ and ZnAl₂O₄, seven separations of O 1s from a metal's line, less the same in that metal's own oxide, were 92% (0.23 eV) off in r²SCAN, which misses that bar, though the sources themselves scatter by 0.1 to 0.3 eV. The shifts of metal–metal bonds in GaSe and InSe had the right sign and were 33% too small, but are too few for a test. No shift at a vacancy or a hydride was checked.", "series": "XPS shifts: pairs of H in oxygen vacancies in amorphous Ga–Zn oxide (Ga:Zn = 2:1)", "cell": {"name": "cell 7, site 112", "atoms_with_no_defect": "Ga48 Zn24 O96", "side_Å": 12.9, "film's_density_g/cm³": 5.08}, "charge": "+2", "hydrogen_is": "one H on metal and a hydroxyl", "metals_about_the_vacant_site_in_the_perfect_film": "Ga2Zn", "atoms_within_4_Å_of_the_defect_or_described_below,_by_their_numbers_in_this_cell,_xyz_in_Å": "the vacant site: -0.32 -0.05 0.12; H 167: 0.00 0.00 0.00; H 168: -0.68 2.23 3.74; O 138: -1.56 2.18 4.15; Ga 41: 0.96 -1.34 -0.01; Zn 51: -0.93 0.78 -1.17; O 85: 0.60 1.84 5.49; O 161: 0.82 2.29 1.94; Ga 19: -1.26 1.88 6.13; Ga 10: -2.84 3.57 3.39; O 87: 2.11 -0.63 1.43; O 107: 0.12 -2.04 -1.69; Zn 48: -2.85 0.65 3.47; O 91: 0.05 -2.52 1.17; O 82: 0.37 -0.35 3.63; O 86: -2.82 0.72 -0.82; O 108: -0.75 2.63 -0.69; Ga 36: 1.50 0.68 2.51; O 106: 0.06 0.62 -2.88; O 120: -1.37 5.05 3.16; O 122: 2.62 -1.34 -0.90; Ga 29: 0.52 -0.06 5.45; Ga 38: 0.72 3.04 0.26; O 166: -2.76 -0.61 2.08; Ga 13: -3.57 -0.41 0.46; Zn 63: 2.38 3.34 2.81; Ga 8: 0.68 -1.06 -3.17; O 100: -3.08 3.38 1.58; O 92: -4.12 2.18 3.83; O 80: 1.51 4.88 3.49; O 152: -1.13 -0.05 6.33; O 137: -3.15 -1.98 -0.52; Ga 34: 0.18 -2.11 3.01; O 83: 2.86 1.52 3.48; Ga 21: 0.19 5.51 2.35; O 148: -3.10 2.33 -6.34; O 144: -3.24 4.71 4.81; O 164: 2.22 2.90 -0.78; Ga 28: 2.18 2.45 6.23; Ga 25: -1.76 5.80 4.80; O 126: -0.32 5.48 5.95", "about_this_form": ["The film doesn't go back once this defect is undone, so its changes include a lasting rearrangement."], "atoms": [{"line": "O 1s of atom 138", "is": "a hydroxyl's O", "neighbours_(and_how_many_O_each_metal_has)": "Ga at 2.03 Å (5 O), Ga at 2.04 Å (5 O), Zn at 2.11 Å (4 O); H at 0.975 Å", "from_the_defect_Å": 0.97, "in_the_perfect_film": "Ga at 1.87 Å (5 O), Ga at 1.88 Å (4 O), Zn at 1.94 Å (4 O)", "moved_from_there_Å": 0.36, "initial-state_shift_in_r²SCAN_eV": 1.75, "of_which_the_change_from_the_perfect_film_eV": 1.83, "shift_with_the_hole_eV": {"r²SCAN": 2.17, "LAK": 2.26, "HSE06": 2.22}}, {"line": "Ga 2p of atom 41", "is": "the nearest metal to an H on metal", "neighbours": "O at 1.88, 1.90, 1.98 and 2.01 Å; H at 1.65 Å; nearest metal Ga at 2.95 Å", "from_the_defect_Å": 1.65, "in_the_perfect_film": "O at 1.84, 1.88, 1.91, 1.97 and 2.02 Å; nearest metal Ga at 2.94 Å", "moved_from_there_Å": 0.05, "initial-state_shift_in_r²SCAN_eV": 0.16, "of_which_the_change_from_the_perfect_film_eV": 0.32, "shift_with_the_hole_eV": {"r²SCAN": 0.02, "LAK": 0.05, "HSE06": 0.01}}], "other_atoms_within_4_Å": {"columns": "the atom (and its neighbours), its distance from the defect in Å, its initial-state shift in r²SCAN, and the change in that from the perfect film, in eV", "rows": ["Zn 51 (3 O and 1 H, was 4 O) 1.65 0.39 0.46", "O 85 (Ga3) 2.20 0.60 0.27", "O 161 (Ga2Zn) 2.35 0.17 0.13", "Ga 19 (5 O) 2.48 0.91 0.46", "Ga 10 (5 O, was 4 O) 2.57 0.24 0.48", "O 87 (Ga3) 2.63 -0.33 0.08", "O 107 (Ga3) 2.65 0.36 0.01", "Zn 48 (4 O) 2.70 0.41 0.10", "O 91 (Ga3) 2.70 0.44 0.01", "O 82 (Ga3, was Ga3Zn) 2.78 0.93 -0.27", "O 86 (Ga2Zn) 2.78 -0.04 0.17", "O 108 (GaZn2, was GaZn3) 2.82 -0.47 -0.35", "Ga 36 (4 O) 2.95 0.06 -0.09", "O 106 (Ga2Zn) 2.95 0.47 -0.11", "O 120 (Ga3, was Ga2) 2.96 0.14 0.61", "O 122 (Ga2Zn) 3.08 -0.28 -0.15", "Ga 29 (4 O) 3.10 0.67 -0.02", "Ga 38 (4 O) 3.14 -0.38 -0.08", "O 166 (GaZn2) 3.18 -0.62 0.02", "Ga 13 (4 O) 3.29 -0.34 0.09", "Zn 63 (4 O) 3.39 0.43 0.12", "Ga 8 (4 O) 3.41 0.31 -0.09", "O 100 (Ga2Zn) 3.43 -0.07 -0.03", "O 92 (GaZn3) 3.44 -0.27 0.41", "O 80 (Ga2Zn) 3.45 0.29 0.03", "O 152 (Ga3) 3.48 0.92 0.11", "O 137 (Ga2Zn) 3.48 -0.32 -0.31", "Ga 34 (4 O) 3.58 -0.26 -0.16", "O 83 (Ga2Zn) 3.62 0.15 0.08", "Ga 21 (4 O) 3.67 0.12 0.23", "O 148 (Ga2Zn2) 3.72 0.59 0.45", "O 144 (Ga2Zn) 3.73 0.24 0.46", "O 164 (Ga3) 3.73 -0.03 -0.09", "Ga 28 (4 O) 3.80 0.63 0.09", "Ga 25 (4 O) 3.88 0.34 0.40", "O 126 (Ga3) 3.95 0.75 0.13"]}, "initial-state_shifts_in_r²SCAN_of_the_cell's_94_O_other_than_a_hydroxyl's": {"mean_change_from_the_perfect_film_of_the_22_within_4_Å_eV": 0.07, "greatest_eV": {"here": 1.02, "at_the_same_sites_in_the_perfect_film": 1.2}, "number_over_+0.8_eV": {"here": 5, "at_the_same_sites_in_the_perfect_film": 4}}, "rough_addition_to_the_shifts_beside_the_defect_if_it_were_alone,_with_no_background_or_free_carriers,_as_a_point_charge_in_the_film's_calculated_static_permittivity_eV": 0.51, "mean_seconds_for_one_hole_on_16_vCPUs,_with_the_last_two_starting_from_r²SCAN's_orbitals": {"the start in PBEsol": 250, "r²SCAN": 314, "LAK": 340, "HSE06": 2826}, "run_times": ["r²SCAN ground state, with core levels and field gradients, in VASP, 2 runs (168 to 169 atoms): 536 to 568 s each on 16 vCPUs (AMD EPYC).", "single points with a core hole in r²SCAN, then LAK, then HSE06, in VASP, 2 runs (169 atoms): 2,875 to 4,589 s each on 16 vCPUs (AMD EPYC).", "LAK ground state, with core levels and field gradients, in VASP (169 atoms): 1,003 s on 16 vCPUs (AMD EPYC).", "HSE06 ground state, with core levels and field gradients, in VASP (169 atoms): 2,328 s on 16 vCPUs (AMD EPYC)."]}